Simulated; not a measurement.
{"formula": "BiAmO2Cl2", "space_group": "P4mm", "property": "relaxed structure and formation energy", "method": {"name": "r²SCAN", "program": "dft", "known_error": "On compounds of Pa to Cm in our tests, with or without rVV10, it missed over 50 measured formation enthalpies by 0.07 to 0.08 eV per atom and 147 volumes by 2.2% on average."}, "notes": ["DFT took every step of the relaxation. No distortion of lower symmetry was looked for, except any that an order of spins or orbitals brings, so the crystal may be unstable against one.", "The values with spin–orbit coupling rest on a further run, with no atom moved and the spins started along c. All the others leave it out. With Pa to Cm we haven't tested the coupling's effect on the formation energy against measurement, and it can differ much between functionals and between programs.", "The hull is built from a list of measured and predicted phases of these elements, in the same method. Most of those were relaxed by a learned potential and then loosely by DFT, which in a few left the potential's cell as it was.", "In our tests the cohesive energies of Th to Cm missed by up to 1 eV per atom.", "Without spin–orbit coupling, which lowers free atoms of Tl, Pb, Bi and Po, the cohesive energy is too high.", "The density takes Am's mass number as 243.", "A label such as Cl1 counts that element's sites, in the structure's order.", "Our list of phases has no other structure of this formula, so none was compared.", "Nearly all the compounds of Am from which the hull is built are copies of like elements' compounds, so a missing competing phase is likelier than usual.", "A partly filled 5f shell has several states in r²SCAN, and a calculation can end in one that is up to 0.1 eV per atom above the lowest, with another gap and another ranking of the magnetic orders. In our tests against measurement, r²SCAN bound trivalent americium too weakly, by about 0.8 eV for each Am atom, and tetravalent by 0.4. So it can make americium divalent where it really isn't.", "The moments on americium are the spins alone, without the orbital moment. In trivalent americium, the usual kind, the orbital moment cancels the spin, so americium may really have no moment.", "Americium has no stable isotope, so this crystal is radioactive.", "With spin–orbit coupling a gap in r²SCAN is usually too narrow, so it needn't be nearer the real one than the gap without.", "r²SCAN can choose the wrong magnetic order, or give one to a crystal that really has none."], "caution": "Some of these results are doubtful; see the notes after them.", "structure": {"cell": {"a": 3.937, "c": 7.157}, "sites": [["Bi", "1a", 0, 0, 0], ["Am", "1b", 0.5, 0.5, 0.3479], ["O", "2c", 0.5, 0, 0.1644], ["Cl", "1a", 0, 0, 0.5098], ["Cl", "1b", 0.5, 0.5, 0.7858]], "relaxed_in": "r²SCAN", "before_relaxation": {"source": "a guess, made by putting other elements into another crystal's structure, with its cell estimated from like compounds, by learned potentials and a fit to DFT's volumes", "space_group": "P4mm", "cell": {"a": 3.969, "c": 6.999}, "sites": [["Bi", "1a", 0, 0, 0], ["Am", "1b", 0.5, 0.5, 0.3468], ["O", "2c", 0.5, 0, 0.1641], ["Cl", "1a", 0, 0, 0.5088], ["Cl", "1b", 0.5, 0.5, 0.7783]]}}, "values": {"formation_energy_eV_per_atom": -2.192, "energy_above_hull_meV_per_atom": 0, "cohesive_energy_eV_per_atom": 4.33, "band_gap_eV": 0.21, "gap_is_direct": false, "least_direct_gap_eV": 0.3, "density_g_per_cm3": 8.31, "volume_Å3_per_atom": 18.48, "magnetic_order": "ferromagnetic", "kind_of_order_is_decided_in_this_method": false, "net_moment_μB_per_formula_unit": 6.0, "formation_energy_with_spin_orbit_eV_per_atom": -2.135, "band_gap_with_spin_orbit_eV": 0.0, "dimensions_of_bonding": 3, "is_polar": true, "nearest_neighbours_Å": {"Bi–O": 2.29, "Am–O": 2.37, "Am–Cl": 3.01}, "neighbours": {"Bi": "4 O at 2.29 Å and 4 Cl at 3.18 Å [1 more Cl at 3.51 Å]", "Am": "4 O at 2.37 Å and 5 Cl (4 at 3.01 and 1 at 3.13 Å)", "O": "2 Bi at 2.29 Å and 2 Am at 2.37 Å", "Cl1": "4 Am at 3.01 Å", "Cl2": "1 Am at 3.13 Å and 4 Bi at 3.18 Å"}, "shortest_distances_of_other_pairs_Å": {"Bi–Am": 3.73, "Bi–Bi": 3.94, "Am–Am": 3.94}, "lowest_mixture_of_other_formulas": [{"formula": "AmOCl", "space_group": "P4/nmm", "share_of_atoms": 0.5, "formation_energy_eV_per_atom": -2.968}, {"formula": "BiOCl", "space_group": "P4/nmm", "share_of_atoms": 0.5, "formation_energy_eV_per_atom": -1.415, "structure_is_from": "the Materials Project"}], "energy_above_that_mixture_meV_per_atom": -1}, "notes_on_the_results": {"notes": ["Through its 4 O and 4 Cl, Bi shares faces with 4 Bi, edges with 4 Am, and corners with 4 Bi and 4 Am. Through its 4 O and 5 Cl, Am shares faces with 4 Am, edges with 4 Bi, and corners with 4 Bi and 4 Am.", "The formation energy is relative to rhombohedral Bi, distorted double hcp Am (antiferromagnetic in r²SCAN, unlike the real metal), O₂ molecules and Cl₂ molecules.", "The relaxed crystal is itself among the listed phases, one built by analogy with a form of NdBiO₂Cl₂.", "The magnetic order is undecided, since the lowest states are too close to rank with confidence.", "The band gap is indirect, from a point near k = (0.29, 0, 0.5) to Γ. Both edges of the gap belong to the majority spin. The least direct gap within one spin lies at Γ. r²SCAN puts the filled 5f levels of americium too high and the empty ones too low, so the real gap may be much wider than r²SCAN's, as it was by 1.5 to 2 eV in our tests of three dioxides. Here k is in the reciprocal axes of the conventional cell.", "With spin–orbit coupling it has no gap, as the valence and conduction bands, of both spins together, touch."]}, "run_times": {"relaxation_and_ground_state": ["r²SCAN single point, 11 runs (spin-polarised): from 25 s (6 atoms, 96 k-points) to 88 s (6 atoms, 512 k-points) on 4 vCPUs (Intel Xeon), summing to 6.9 min.", "r²SCAN single point (24 atoms, 48 k-points, spin-polarised, light settings): 54 s on 16 vCPUs (Intel Xeon).", "r²SCAN relaxation (6 atoms, 150 k-points, spin-polarised, 9 steps): 2.9 min on 4 vCPUs (Intel Xeon).", "r²SCAN relaxation, 4 runs (spin-polarised): from 30 s (6 atoms, 512 k-points, 2 steps) to 5.1 min (24 atoms, 128 k-points, 4 steps) on 16 vCPUs (Intel Xeon), summing to 6.8 min.", "r²SCAN single point with band energies (6 atoms, 512 k-points, bands at 122 k-points, spin-polarised): 31 s on 16 vCPUs (Intel Xeon).", "r²SCAN single point with band energies, 2 runs (6 atoms, spin-polarised): 35 s (100 k-points, bands at 18 k-points) and 91 s (512 k-points, bands at 24 k-points) on 4 vCPUs (Intel Xeon).", "r²SCAN+SOC single point with band energies (6 atoms, 100 k-points, bands at 18 k-points): 79 s on 4 vCPUs (Intel Xeon).", "Together these used 3.1 vCPU-hours."]}}